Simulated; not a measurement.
{"property": "hyperfine couplings of a paramagnetic defect, as ESR and ENDOR would see them", "host": "α-Al₂O₃", "formula": "Al2O3", "defect": "Ga on a site of Al next to a vacancy of O", "symbol": "Ga_Al–v_O", "charge": 1, "spin_S": "1/2", "method": "Every coupling is calculated by DFT, and not measured, in the plane-wave PAW program VASP 6.6.1 (a patched build), with the tensors as in Szász, Hornos, Marsman and Gali (Phys. Rev. B 88, 075202). Each is under its method's name: the screened hybrid HSE06; DD-PBE0, an unscreened hybrid with a share of 1/ε∞ = 0.322 of exact exchange (with ε∞ from r²SCAN in our DFT code); the meta-GGA r²SCAN; or the GGA PBEsol. With less exact exchange a trapped carrier tends to spread further. The cell has 190 sites, on r²SCAN's lattice from our DFT code, with the Γ point alone, a cutoff of 405 eV and the PAW files Al_GW, Ga_d_GW and O. The starting structure and the spin came from an earlier search over sites, shapes and spins, in r²SCAN and HSE06 in our DFT code. HSE06 relaxed it at that spin, aiming at forces under 0.05 eV/Å. Each method was then made self-consistent at that one structure and spin, from HSE06's orbitals. The contact term includes VASP's perturbative term for the core's polarisation at O, which VASP finds with a GGA's potential in every method. It leaves out the frozen core's polarisation at Al and Ga. The calculation is scalar-relativistic, with no spin–orbit coupling, and so has no g shift and no orbital term. It has no vibrations either. Nuclear spins, moments and abundances are from EasySpin's table, after Stone (IAEA INDC(NDS)-0658 and 0650).", "lab_check": "For nuclei other than transition-metal guests' own, the method passed its check against 73 measured couplings of 45 centres: HSE06's median error in a coupling's size was 7%, with 65 within 30%. DD-PBE0's was 7%, r²SCAN's 10% and PBEsol's 19%. HSE06's median error in 16 measured quadrupole couplings' sizes was 8%, and 58 of 71 centres had the point group of their source's model. Signs weren't checked, and many of the measured values were read from abstracts or from others' tables. Another 8 measured centres have no finished calculation.", "known_error": "In tests in HSE06 on a few centres, the largest coupling of the atom with the most spin changed by up to 7% in a cell twice as large (5 centres, in SiC, AlN, Si₃N₄ and HfO₂), by up to 3% with a higher cutoff and finer grids (9 centres), and by under 1% when relaxed further (10). In the first two of those tests, weaker couplings changed by up to 11% and 6%. All of those were at the Γ point. For five more centres in smaller cells of InGaZnO₄, In₂O₃ and ZnO, three of them at a mean-value point, the higher cutoff and finer grids changed none by over 4%. In narrower gaps the spin reaches further, and the errors are larger: for Se⁺ in Si, in PBEsol, 512 sites on a mesh changed the nearest Si's coupling by about 20%, and a weaker one by over a factor of two. Each PAW file was tested on a few small radicals or free ions, against all-electron X2C in PySCF in the same functional, with the coupling's operator by our own code. Each isotope below has VASP's error in a for the worst test with s-like spin, and for the worst with pure p or d spin, whose a comes from polarisation alone, where there was such a test. Those errors are percentages of the all-electron HSE06 value, and a positive one lies on the side away from zero. With p or d spin, much of r²SCAN's and PBEsol's difference from HSE06 in a is this error in the core's treatment, so b and the atoms' spins compare the functionals more fairly. The field gradients weren't tested in that way. Quadrupole couplings of B, Zn, Ga, Ge and In may be somewhat off. Searching 61 defects again, with three times the random moves, found a lower state at 7 of their 183 stable charges (4%).", "definitions": "Couplings are for H = S·A·I, with the state's whole spin S, and include the sign of the isotope's magnetic moment. The isotropic part a is the contact term. The axial part b is half of the dipolar principal value of largest size, so an axial tensor has a + 2b along its axis and a − b across it. At g = 2, 28.0 MHz splits a line by 1 mT. Vzz is the electric field gradient's principal value of largest size, and η is |Vxx − Vyy|/|Vzz|. In the methods other than HSE06, b and Vzz are from the principal values whose axes lie nearest to HSE06's. An atom's spin is the net spin, in electrons, of all the space that is nearer to it than to any other atom, so a vacancy's is shared among its neighbours. The parts by angular momentum are those within its PAW sphere, which misses much of a diffuse orbital and can take in some of a neighbour's. Places are in Å from the defect's middle. They and the axes are in the Cartesian frame of the primitive cell below. A small v is a vacancy.", "notes": ["In the search this charge was never the lowest, at any Fermi level in the gap, so it would be seen only out of equilibrium, as after light or irradiation.", "The quadrupole coupling of Al may be somewhat too small, through its PAW file."], "structure_in_HSE06": {"in_words": "One Ga lies on a 6-fold site of Al, with 5 O at 1.90 to 2.06 Å. A 4-fold site of O is empty, 1.79 Å from the Ga.", "atoms_as_element_x_y_z_spin": ["Ga -0.45 -0.67 0.39 0.32", "O 0.29 -2.23 -0.40 0.03", "O -2.18 -0.58 -0.40 0.04", "Al -0.56 2.15 -1.32 0.15", "O -1.21 0.59 1.79 0.05", "O 1.03 -0.67 1.81 0.05", "O -1.19 -1.98 1.80 0.00", "Al 2.00 0.67 -1.79 0.07", "Al 2.01 0.66 1.03 0.08", "O 2.57 1.88 -0.39 0.03", "O 2.58 -0.56 -0.38 0.03", "O 0.97 2.02 -2.51 0.02"]}, "spin_on_all_atoms_by_element": {"HSE06": {"Al": 0.31, "Ga": 0.32, "O": 0.36}, "DD-PBE0": {"Al": 0.31, "Ga": 0.33, "O": 0.36}, "r²SCAN": {"Al": 0.3, "Ga": 0.32, "O": 0.38}, "PBEsol": {"Al": 0.31, "Ga": 0.3, "O": 0.39}}, "isotopes": {"⁶⁹Ga": {"I": "3/2", "γ/2π_MHz/T": 10.248, "Q_barn": 0.171, "natural_abundance_percent": 60.108, "tests_on_radicals": {"with s-like spin": {"all_electron_a_in_HSE06_MHz": 1783, "VASP's_error_percent": {"HSE06": -1, "r²SCAN": -3, "PBEsol": 0}}, "with pure p spin": {"all_electron_a_in_HSE06_MHz": -310, "VASP's_error_percent": {"HSE06": 22, "r²SCAN": 31, "PBEsol": 5}}, "VASP's_error_in_b_in_HSE06_percent": -2}}, "²⁷Al": {"I": "5/2", "γ/2π_MHz/T": 11.103, "Q_barn": 0.1466, "natural_abundance_percent": 100.0, "tests_on_radicals": {"with s-like spin": {"all_electron_a_in_HSE06_MHz": 640, "VASP's_error_percent": {"HSE06": -1, "r²SCAN": -5, "PBEsol": 0}}, "with pure p spin": {"all_electron_a_in_HSE06_MHz": -118, "VASP's_error_percent": {"HSE06": 4, "r²SCAN": 11, "PBEsol": -4}}, "VASP's_error_in_b_in_HSE06_percent": 0}}, "¹⁷O": {"I": "5/2", "γ/2π_MHz/T": -5.774, "Q_barn": -0.0256, "natural_abundance_percent": 0.038, "tests_on_radicals": {"with s-like spin": {"all_electron_a_in_HSE06_MHz": -275, "VASP's_error_percent": {"HSE06": 3, "r²SCAN": 15, "PBEsol": 6}}, "with pure p spin": {"all_electron_a_in_HSE06_MHz": -58.8, "VASP's_error_percent": {"HSE06": 5, "r²SCAN": 69, "PBEsol": 19}}, "VASP's_error_in_b_in_HSE06_percent": 2}}}, "about_the_shells": "No symmetry was imposed on the runs. The approximate point group has those of the crystal's operations that keep the nearby atoms within 0.07 Å (0.2 Å in a flexible network, if its bonds match), and the main spins and their couplings within 15%, in HSE06 or on a mesh if one was run. Spins and tensors are averaged over it, since the supercell and its k-point often have less symmetry than the defect. Where they split like nuclei by more than that, the group found is too low. A shell is the nuclei of one element that lie about as far from the defect's middle and whose principal values match within about 5% of the largest, by symmetry or by chance. Its values are their mean, and its place, neighbours and axis are those of one of them. Only the defect's own atoms, those with the most spin and the most strongly coupled are given, and none that lies nearly as close to the defect's image in the next cell. The values are for one frozen structure, whose spin can be gathered on fewer atoms than ESR finds. A real centre that hops or tunnels between like distortions shows their average, and one on another of the host's sites may differ.", "approximate_point_group": "C1", "shells": [{"nucleus": "⁶⁹Ga", "count": 1, "role": "the defect's own and the one with the most spin in HSE06", "place_Å": "-0.45 -0.67 0.39", "neighbours": "5 O at 1.90 to 2.06 Å", "spin_on_each_atom": {"HSE06": 0.324, "DD-PBE0": 0.328, "r²SCAN": 0.32, "PBEsol": 0.299}, "spin_in_its_sphere_in_HSE06": {"s": 0.067, "p": 0.08, "d": 0.017}, "isotropic_a_MHz": {"HSE06": 1277, "DD-PBE0": 1280, "r²SCAN": 1298, "PBEsol": 1268}, "axial_b_MHz": {"HSE06": 56.2, "DD-PBE0": 57.1, "r²SCAN": 56.8, "PBEsol": 52.2}, "principal_values_in_HSE06_MHz": [1390, 1222, 1221], "axis_of_b_in_HSE06": "0.48 0.73 -0.48", "quadrupole_coupling_eQVzz/h_MHz": {"HSE06": 20.3, "DD-PBE0": 20.3, "r²SCAN": 19.2, "PBEsol": 20.8}, "η_in_HSE06": 0.49}, {"nucleus": "²⁷Al", "count": 1, "place_Å": "-0.56 2.15 -1.32", "from_the_nearest_atom_with_the_most_spin_Å": 3.3, "neighbours": "5 O at 1.83 to 1.94 Å", "spin_on_each_atom": {"HSE06": 0.149, "DD-PBE0": 0.149, "r²SCAN": 0.145, "PBEsol": 0.144}, "spin_in_its_sphere_in_HSE06": {"s": 0.008, "p": 0.017, "d": 0.008}, "isotropic_a_MHz": {"HSE06": 69.4, "DD-PBE0": 66.5, "r²SCAN": 72.7, "PBEsol": 80.8}, "axial_b_MHz": {"HSE06": 8.36, "DD-PBE0": 8.27, "r²SCAN": 8.22, "PBEsol": 8.37}, "principal_values_in_HSE06_MHz": [86.1, 61.1, 61.0], "axis_of_b_in_HSE06": "-0.44 0.73 -0.53", "quadrupole_coupling_eQVzz/h_MHz": {"HSE06": 8.42, "DD-PBE0": 8.53, "r²SCAN": 7.86, "PBEsol": 8.04}, "η_in_HSE06": 0.25}, {"nucleus": "¹⁷O", "count": 1, "place_Å": "1.03 -0.67 1.81", "from_the_nearest_atom_with_the_most_spin_Å": 2.05, "neighbours": "3 Al at 1.83 to 1.98 Å and 1 Ga at 2.05 Å", "spin_on_each_atom": {"HSE06": 0.049, "DD-PBE0": 0.048, "r²SCAN": 0.05, "PBEsol": 0.051}, "spin_in_its_sphere_in_HSE06": {"s": 0.004, "p": 0.038}, "isotropic_a_MHz": {"HSE06": -36.0, "DD-PBE0": -36.9, "r²SCAN": -37.8, "PBEsol": -32.9}, "core's_part_of_a_in_HSE06_MHz": 6.02, "axial_b_MHz": {"HSE06": -8.07, "DD-PBE0": -8.06, "r²SCAN": -8.52, "PBEsol": -8.18}, "principal_values_in_HSE06_MHz": [-52.1, -28.0, -27.9], "axis_of_b_in_HSE06": "0.36 -0.27 0.89", "quadrupole_coupling_eQVzz/h_MHz": {"HSE06": 2.9, "DD-PBE0": 2.91, "r²SCAN": 2.81, "PBEsol": 2.75}, "η_in_HSE06": 0.77}, {"nucleus": "¹⁷O", "count": 1, "place_Å": "-1.21 0.59 1.79", "from_the_nearest_atom_with_the_most_spin_Å": 2.03, "neighbours": "3 Al at 1.85 to 1.98 Å and 1 Ga at 2.03 Å", "spin_on_each_atom": {"HSE06": 0.048, "DD-PBE0": 0.048, "r²SCAN": 0.05, "PBEsol": 0.053}, "spin_in_its_sphere_in_HSE06": {"s": 0.003, "p": 0.035}, "isotropic_a_MHz": {"HSE06": -23.2, "DD-PBE0": -24.0, "r²SCAN": -24.9, "PBEsol": -20.8}, "core's_part_of_a_in_HSE06_MHz": 5.84, "axial_b_MHz": {"HSE06": -7.54, "DD-PBE0": -7.48, "r²SCAN": -8.13, "PBEsol": -7.93}, "principal_values_in_HSE06_MHz": [-38.3, -15.7, -15.6], "axis_of_b_in_HSE06": "-0.56 0.10 0.82", "quadrupole_coupling_eQVzz/h_MHz": {"HSE06": 1.99, "DD-PBE0": 1.99, "r²SCAN": 1.88, "PBEsol": 1.88}, "η_in_HSE06": 0.57}, {"nucleus": "¹⁷O", "count": 1, "place_Å": "-2.18 -0.58 -0.40", "from_the_nearest_atom_with_the_most_spin_Å": 1.9, "neighbours": "3 Al at 1.86 to 1.97 Å and 1 Ga at 1.90 Å", "spin_on_each_atom": {"HSE06": 0.035, "DD-PBE0": 0.035, "r²SCAN": 0.037, "PBEsol": 0.039}, "spin_in_its_sphere_in_HSE06": {"s": 0.002, "p": 0.028}, "isotropic_a_MHz": {"HSE06": -20.2, "DD-PBE0": -20.7, "r²SCAN": -21.3, "PBEsol": -18.4}, "core's_part_of_a_in_HSE06_MHz": 4.52, "axial_b_MHz": {"HSE06": -5.98, "DD-PBE0": -5.93, "r²SCAN": -6.37, "PBEsol": -6.23}, "principal_values_in_HSE06_MHz": [-32.1, -14.2, -14.1], "axis_of_b_in_HSE06": "0.98 0.21 -0.02", "quadrupole_coupling_eQVzz/h_MHz": {"HSE06": 2.71, "DD-PBE0": 2.71, "r²SCAN": 2.61, "PBEsol": 2.59}, "η_in_HSE06": 0.95}, {"nucleus": "¹⁷O", "count": 1, "place_Å": "0.29 -2.23 -0.40", "from_the_nearest_atom_with_the_most_spin_Å": 1.9, "neighbours": "3 Al at 1.84 to 1.97 Å and 1 Ga at 1.90 Å", "spin_on_each_atom": {"HSE06": 0.031, "DD-PBE0": 0.031, "r²SCAN": 0.033, "PBEsol": 0.035}, "spin_in_its_sphere_in_HSE06": {"s": 0.002, "p": 0.025}, "isotropic_a_MHz": {"HSE06": -19.3, "DD-PBE0": -19.8, "r²SCAN": -20.2, "PBEsol": -17.9}, "core's_part_of_a_in_HSE06_MHz": 4.04, "axial_b_MHz": {"HSE06": -5.38, "DD-PBE0": -5.34, "r²SCAN": -5.73, "PBEsol": -5.66}, "principal_values_in_HSE06_MHz": [-30.1, -14.0, -13.9], "axis_of_b_in_HSE06": "-0.18 0.98 0.04", "quadrupole_coupling_eQVzz/h_MHz": {"HSE06": 2.94, "DD-PBE0": 2.94, "r²SCAN": 2.84, "PBEsol": 2.83}, "η_in_HSE06": 0.85}, {"nucleus": "¹⁷O", "count": 1, "place_Å": "2.58 -0.56 -0.38", "from_the_nearest_atom_with_the_most_spin_Å": 3.13, "neighbours": "4 Al at 1.88 to 1.96 Å", "spin_on_each_atom": {"HSE06": 0.035, "DD-PBE0": 0.035, "r²SCAN": 0.035, "PBEsol": 0.035}, "spin_in_its_sphere_in_HSE06": {"s": 0.002, "p": 0.019}, "isotropic_a_MHz": {"HSE06": -19.1, "DD-PBE0": -19.5, "r²SCAN": -20.6, "PBEsol": -17.5}, "core's_part_of_a_in_HSE06_MHz": 3.1, "axial_b_MHz": {"HSE06": -4.37, "DD-PBE0": -4.42, "r²SCAN": -4.8, "PBEsol": -4.23}, "principal_values_in_HSE06_MHz": [-27.8, -14.7, -14.7], "axis_of_b_in_HSE06": "0.88 -0.46 -0.09", "quadrupole_coupling_eQVzz/h_MHz": {"HSE06": 2.7, "DD-PBE0": 2.7, "r²SCAN": 2.63, "PBEsol": 2.55}, "η_in_HSE06": 0.35}, {"nucleus": "²⁷Al", "count": 1, "place_Å": "2.01 0.66 1.03", "from_the_nearest_atom_with_the_most_spin_Å": 2.88, "neighbours": "5 O at 1.78 to 1.96 Å", "spin_on_each_atom": {"HSE06": 0.078, "DD-PBE0": 0.078, "r²SCAN": 0.074, "PBEsol": 0.075}, "spin_in_its_sphere_in_HSE06": {"s": 0.002, "p": 0.006, "d": 0.005}, "isotropic_a_MHz": {"HSE06": 13.5, "DD-PBE0": 12.4, "r²SCAN": 12.5, "PBEsol": 20.6}, "axial_b_MHz": {"HSE06": 4.03, "DD-PBE0": 4.02, "r²SCAN": 3.8, "PBEsol": 4.03}, "principal_values_in_HSE06_MHz": [21.6, 9.55, 9.39], "axis_of_b_in_HSE06": "0.81 -0.03 0.58", "quadrupole_coupling_eQVzz/h_MHz": {"HSE06": 5.6, "DD-PBE0": 5.66, "r²SCAN": 5.28, "PBEsol": 5.39}, "η_in_HSE06": 0.14}], "agreement_between_methods": {"about": "Each is against HSE06. The overlap is 1 − Σ|s − s′|/Σ(|s| + |s′|) over all atoms, and is 1 where their spins are the same. The counts and the mean are over the shells above that have a principal value of 5 MHz or more in HSE06, and the mean is of the changes' sizes, in the principal value whose axis lies nearest to that of HSE06's largest.", "DD-PBE0": {"overlap_of_the_atoms'_spins": 0.99, "shells_with_the_same_sign_of_a": "8 of 8", "same_strongest_shell": true, "mean_change_in_the_largest_principal_value_percent": 2}, "r²SCAN": {"overlap_of_the_atoms'_spins": 0.98, "shells_with_the_same_sign_of_a": "8 of 8", "same_strongest_shell": true, "mean_change_in_the_largest_principal_value_percent": 6}, "PBEsol": {"overlap_of_the_atoms'_spins": 0.97, "shells_with_the_same_sign_of_a": "8 of 8", "same_strongest_shell": true, "mean_change_in_the_largest_principal_value_percent": 9}}, "host_crystal": {"space_group": "R-3c", "primitive_cell_Å": ["-4.7596 0.0000 0.0000", "2.3798 -4.1219 0.0000", "-2.3798 1.3740 4.3321"], "supercell_matrix": [[-2, -3, -1], [0, 2, -1], [3, 0, -1]], "nearest_image_Å": 12.7}, "run_times": ["a rough start in PBEsol or PBEsol+U, an HSE06 relaxation, and the couplings in HSE06 and then in the three other methods, in VASP (189 atoms): 4,234 s on 16 vCPUs (AMD EPYC)."]}